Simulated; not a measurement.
{"formula": "C10H13NO6", "space_group": "P1", "property": "refractive index and optical absorption", "method": {"name": "r²SCAN+rVV10 by independent particles, moved to HSE06's gap, without excitons, local fields, phonons or spin–orbit coupling", "program": "dft", "known_error": "In our tests on three crystals of molecules or rare-gas atoms the refractive index was 6 to 9% too high, partly because their relaxed cells are denser than the measured ones."}, "notes": ["Local fields, which are strong in a molecule or a molecular ion, would lower the index most along its bonds, and can halve the birefringence, though they hardly changed a carbonate's.", "The onsets rest on HSE06's gap, which is too narrow in such crystals, and leave out excitons, which lower a real edge and so take back much of that error, or reverse it. In our two tests, that gap lay 0.3 and 0.4 eV above the measured edge of absorption.", "Coordinates of k are in the reciprocal axes of the conventional cell.", "The remaining notes are on the crystal's structure and ground state.", "In a crystal of molecules, the gap in r²SCAN+rVV10 was typically 35 to 45% narrower than by G₀W₀ in our tests."], "structure": {"cell": {"a": 5.978, "b": 7.421, "c": 12.704, "alpha": 88.01, "beta": 77.56, "gamma": 70.21}, "sites": [["C", "1a", 0, 0, 0], ["C", "1a", 0.0026, 0.111, 0.5482], ["C", "1a", 0.0088, 0.9058, 0.5393], ["C", "1a", -0.0009, 0.4847, 0.9053], ["C", "1a", 0.0493, 0.484, 0.7933], ["C", "1a", 0.0688, 0.0053, 0.8884], ["C", "1a", 0.1788, 0.9409, 0.0596], ["C", "1a", 0.1872, 0.4288, 0.9604], ["C", "1a", 0.29, 0.4262, 0.7378], ["C", "1a", 0.3136, 0.9491, 0.8382], ["C", "1a", 0.4244, 0.8835, 0.0106], ["C", "1a", 0.4273, 0.3726, 0.9032], ["C", "1a", 0.4495, 0.2191, 0.2334], ["C", "1a", 0.491, 0.8874, 0.8991], ["C", "1a", 0.4806, 0.3709, 0.7911], ["C", "1a", 0.519, 0.3981, 0.209], ["C", "1a", 0.6124, 0.4501, 0.303], ["C", "1a", 0.6602, 0.6363, 0.2744], ["C", "1a", 0.776, 0.6937, 0.516], ["C", "1a", 0.7929, 0.8947, 0.4974], ["H", "1a", 0.0542, 0.9033, 0.6847], ["H", "1a", 0.1777, 0.828, 0.4812], ["H", "1a", 0.1696, 0.0398, 0.2104], ["H", "1a", 0.1451, 0.4294, 0.0476], ["H", "1a", 0.1897, 0.804, 0.2018], ["H", "1a", 0.1749, 0.5079, 0.2029], ["H", "1a", 0.1926, 0.4766, 0.5905], ["H", "1a", 0.2826, 0.5251, 0.3965], ["H", "1a", 0.3685, 0.9549, 0.7516], ["H", "1a", 0.4403, 0.2867, 0.5868], ["H", "1a", 0.4526, 0.5112, 0.5928], ["H", "1a", 0.4741, -0.0436, 0.5854], ["H", "1a", 0.5609, 0.8354, 0.0593], ["H", "1a", 0.5376, 0.9084, 0.2972], ["H", "1a", 0.575, 0.3291, 0.9457], ["H", "1a", 0.6655, 0.3693, 0.136], ["H", "1a", 0.6674, 0.3263, 0.7454], ["H", "1a", 0.6817, 0.8434, 0.8593], ["H", "1a", 0.7866, 0.3408, 0.3067], ["H", "1a", 0.8227, 0.919, 0.4107], ["H", "1a", 0.8096, 0.0411, 0.0402], ["H", "1a", 0.8116, 0.5298, 0.9497], ["H", "1a", 0.904, 0.5287, 0.7494], ["H", "1a", 0.9227, 0.9829, 0.2034], ["H", "1a", 0.9549, 0.3486, 0.4725], ["H", "1a", 0.9298, 0.0567, 0.8414], ["O", "1a", 0.007, 0.8234, 0.6412], ["O", "1a", 0.0412, 0.1698, 0.6291], ["O", "1a", 0.2364, 0.2332, 0.2326], ["O", "1a", 0.3145, 0.5524, 0.1934], ["O", "1a", 0.4509, 0.458, 0.4017], ["O", "1a", 0.4949, 0.7895, 0.3272], ["O", "1a", 0.5726, 0.0325, 0.5514], ["O", "1a", 0.5856, 0.6853, 0.5759], ["O", "1a", 0.6145, 0.0695, 0.2521], ["O", "1a", 0.8328, 0.6407, 0.2035], ["O", "1a", 0.9571, 0.2103, 0.4639], ["O", "1a", 0.959, 0.5539, 0.4702], ["N", "1a", 0.1107, 0.9407, 0.1766], ["N", "1a", 0.3472, 0.4243, 0.6203]], "relaxed_in": "r²SCAN+rVV10", "starting_structure": "a measured one from the Crystallography Open Database"}, "values": {"refractive_index_at_long_wavelengths": 1.67, "electronic_permittivity": 2.8, "refractive_index_at_589_nm": 1.7, "refractive_index_at_589_nm_by_polarisation": {"at 5° from b": 1.58, "at 19° from c": 1.74, "at 35° from a": 1.78}, "birefringence_at_long_wavelengths": 0.177, "birefringence_at_589_nm": 0.196, "abbe_number": 35, "onset_of_direct_absorption_at_1_per_μm_eV": 5.5, "onset_above_band_gap_eV": 0.09, "onset_of_direct_absorption_at_10_per_μm_eV": 5.8, "direct_absorption_at_589_nm_per_μm": 0, "efficiency_of_an_ideal_solar_cell_0.5_μm_thick_by_direct_absorption_percent": 0.0}, "ground_state": {"method": "r²SCAN+rVV10", "program": "dft", "energy_above_hull_meV_per_atom": 175, "magnetic_order": "none"}, "notes_on_the_results": {"notes": ["Every transition is moved up by 0.78 eV, which makes the least direct gap 5.50 eV, as in HSE06. The band gap in HSE06 is 5.41 eV, and without phonons nothing is absorbed between the two.", "The transition across r²SCAN+rVV10's least direct gap, at the zone-boundary point k = (0.5, 0, 0), is weak: its Kane energy 2|p|²/m is 0.04 eV, as a mean over polarisations. The first transition at that point whose mean Kane energy is 1 eV or more lies 0.35 eV higher.", "The polarisations' onsets lie close together: their spread, from where one reaches 1 per μm to where all do, is 0.03 eV.", "Up to 12 eV, the mean ε₂, smoothed by 0.1 eV, has peaks of 6.1 at 6.1 eV, 1.6 at 8.0 eV, 1.2 at 8.5 eV and 1.6 at 10.3 eV."]}, "run_times": {"this_property": ["HSE06 single point with band energies (60 atoms, 12 k-points, bands at 8 k-points): 52 s on 16 vCPUs (AMD EPYC).", "r²SCAN+rVV10 single point with independent-particle optics (60 atoms, 32 k-points, 228 bands, k·p interpolation between the k-points): 48 s on 16 vCPUs (AMD EPYC).", "r²SCAN+rVV10 single point with independent-particle optics (60 atoms, 32 k-points, 1 k-point for the optics, 93 empty bands): 50 s on 16 vCPUs (AMD EPYC).", "Together these used 40 vCPU-minutes."]}}